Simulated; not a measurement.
{"formula": "SrCa6O(PO4)4", "space_group": "R-3m", "property": "Seebeck coefficient against doping and temperature", "of": {"carriers": "holes"}, "method": {"name": "Boltzmann equation at a constant relaxation time, on r²SCAN's bands with spin–orbit coupling", "program": "The DFT code and BoltzTraP2 26.3.1", "known_error": "In our only tests with gaps over 1 eV in r²SCAN, on three oxides and TiCoSb, whose gaps reach 2.2 eV, it fell short of all 14 measured coefficients, typically by a third. Our checks add no k-points between the lines that a note describes, so a value can occasionally be off by several times what they show, above all where many bands cross near an edge, as in a supercell."}, "notes": ["Each mass is that of one parabolic band with as many holes and the same conductivity or Seebeck coefficient.", "While one sign of carrier conducts, the coefficient depends on how the relaxation time changes with energy, and not on its length. The second set of values has scattering in proportion to the density of states, which in doped crystals missed measurements by more, nearly always falling short, and sometimes had the wrong sign.", "Doping only moves the Fermi level in the static crystal's bands, which is crude at 10²¹ per cm³. Phonon drag and polarons are left out, and whether the crystal can be so doped or so heated isn't calculated.", "The remaining notes are on the crystal's structure and ground state.", "The gap in r²SCAN is typically 20 to 30% too narrow, by our tests."], "caution": "Some of these results are doubtful; see the notes after them.", "values": {"net_doping_per_cm3": [1e+18, 1e+19, 1e+20, 1e+21], "seebeck_coefficient_microvolt_per_K": {"300 K": [812, 613, 414, 209], "600 K": [816, 618, 419, 214], "900 K": [816, 618, 419, 214]}, "seebeck_coefficient_with_scattering_by_density_of_states_microvolt_per_K": {"300 K": [856, 658, 458, 252], "600 K": [840, 641, 442, 235], "900 K": [830, 631, 432, 226]}, "seebeck_coefficient_by_axis_microvolt_per_K": {"a": {"300 K": [812, 613, 414, 209], "600 K": [816, 618, 419, 214], "900 K": [816, 618, 419, 214]}, "c": {"300 K": [765, 566, 367, 164], "600 K": [820, 621, 423, 226], "900 K": [896, 698, 500, 308]}}, "conductivity_over_relaxation_time_1e18_per_ohm_m_s": {"300 K": [0.0018, 0.018, 0.18, 1.8], "600 K": [0.0015, 0.015, 0.15, 1.4], "900 K": [0.0012, 0.012, 0.12, 1.1]}, "conductivity_over_relaxation_time_by_axis_1e18_per_ohm_m_s": {"a": {"300 K": [0.0027, 0.027, 0.27, 2.7], "600 K": [0.0022, 0.022, 0.22, 2.1], "900 K": [0.0018, 0.018, 0.18, 1.7]}, "c": {"300 K": [2.2e-05, 0.00022, 0.0022, 0.019], "600 K": [1.5e-05, 0.00015, 0.0015, 0.014], "900 K": [1.4e-05, 0.00014, 0.0014, 0.014]}}, "fermi_level_below_the_valence_band_top_eV": {"300 K": [-0.21, -0.15, -0.09, -0.02], "600 K": [-0.43, -0.32, -0.2, -0.07], "900 K": [-0.67, -0.49, -0.31, -0.12]}, "conductivity_mass_in_electron_masses": {"300 K": [16, 16, 16, 16], "600 K": [19, 19, 19, 20], "900 K": [23, 23, 24, 25]}, "seebeck_mass_in_electron_masses": {"300 K": [12, 12, 12, 10], "600 K": [6.1, 6.1, 6.0, 5.4], "900 K": [4.1, 4.1, 4.0, 3.6]}, "highest_power_factor_over_relaxation_time_1e10_W_per_m_K2_s": {"300 K": 7.8, "600 K": 6.5, "900 K": 5.2}, "doping_at_that_power_factor_per_cm3": {"300 K": 1e+21, "600 K": 1e+21, "900 K": 1e+21}, "seebeck_coefficient_at_that_power_factor_microvolt_per_K": {"300 K": 209, "600 K": 214, "900 K": 214}, "gap_of_these_bands_eV": 4.89}, "structure": {"cell": {"a": 7.046, "c": 25.005}, "sites": [["Sr", "3a", 0, 0, 0], ["Ca", "18h", 0.1556, 0.8444, 0.4358], ["P", "6c", 0, 0, 0.1323], ["P", "6c", 0, 0, 0.3177], ["O", "3b", 0, 0, 0.5], ["O", "6c", 0, 0, 0.1942], ["O", "6c", 0, 0, 0.3798], ["O", "18h", 0.1191, 0.8809, 0.1133], ["O", "18h", 0.1186, 0.8814, 0.7039]], "relaxed_in": "r²SCAN", "starting_structure": "a guess, made by putting other elements into another crystal's structure, and relaxing or resizing it with learned potentials"}, "ground_state": {"method": "r²SCAN", "program": "dft", "energy_above_hull_meV_per_atom": 0, "magnetic_order": "none"}, "notes_on_the_results": {"notes": ["The holes are so heavy that they may hop rather than move in bands, which the calculation assumes.", "The bands have a gap of 4.89 eV, against a gap of 4.89 eV without spin–orbit coupling.", "Within 0.3 eV of their top, the valence bands have maxima at Γ (one valley) and at Γ (one valley, 0.02 eV lower).", "The sums count the calculated bands' states within 1.2 eV of the band edges, with BoltzTraP2's limit on the Fermi function's argument (fd._FD_XMAX) set to 60. For the second set, our script finds the mean squared velocity at each energy in bins of 0.005 meV, on up to eight randomly shifted k-meshes.", "BoltzTraP2 interpolated the bands from 280 k-points that symmetry leaves distinct, and misses further points near the edges by about 1 meV. The crystal's lattice planes lie up to 8.3 Å apart, so each k-point near a band edge was put on a line of 16 across the zone, at right angles to those planes. As a check, the sums were repeated with lines of half as many, and with a Fourier series that is smoother from one line to the next, each time with other random shifts. That changes the given tables of Seebeck coefficients and conductivities by 1% or less, with a coefficient's size taken as at least 86 μV/K and at most 500.", "The values without an axis are for grains of all orientations side by side. It can conduct under 5% as well along c as it does at best, so the coefficient there is of little use.", "The highest power factor is sought among the dopings of 10¹⁷ to 10²¹ per cm³ that give the coefficient the carriers' own sign, and leave the Fermi level within 0.5 eV of the gap. At 300, 600 and 900 K it is still rising at one of those limits."]}, "run_times": {"this_property": ["r²SCAN+SOC single point with band energies, 3 runs (28 atoms, 36 k-points): from 12 s (bands at 3 k-points) to 45 s (bands at 50 k-points) on 16 vCPUs (AMD EPYC), summing to 79 s.", "r²SCAN+SOC single point with band energies, 2 runs (28 atoms, 36 k-points): 1.9 min (bands at 123 k-points) and 2.1 min (bands at 122 k-points) on 16 vCPUs (Intel Xeon).", "BoltzTraP2, band interpolation and Boltzmann transport, 3 runs (28 atoms, 9 bands): from 11 s (144 irreducible k-points) to 15 s (280 irreducible k-points) on 4 vCPUs (AMD EPYC), summing to 37 s.", "BoltzTraP2, band interpolation and search for valleys (28 atoms, 9 bands, 41 irreducible k-points): 3 s on 4 vCPUs (AMD EPYC).", "Together these used 89 vCPU-minutes."]}}